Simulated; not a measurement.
{"formula": "Ca2Pd5Cu5", "space_group": "Pmmm", "property": "orbital make-up of the electronic states", "method": {"name": "r²SCAN, with Löwdin's projections of the states", "program": "our DFT code", "known_error": "In our tests on 61 crystals, our DFT code and VASP agreed within 0.05 eV on a centre and 1 point on a share nine times in ten, but another choice of orbitals often changes a share by 10 to 60% of itself, and typically moves a centre by 0.1 eV, or by 0.3 for an early metal's d and 0.7 for a metal's p."}, "notes": ["Our DFT code projects the states on free atoms' orbitals, made orthogonal by Löwdin's method, and our own script averages over energy, so counts and shares are approximate.", "A shell's centre is the mean energy of the middle 80% of its filled states, over all its element's atoms, and its marks are the means around their 10% and 90% points. Its count includes its share of the bonds, so a formally empty shell has one too.", "Energies are from the Fermi level, and states are counted down to −12 eV. A shell may have gaps between its marks, so its centre is a mean and needn't be a level. Weight in a distant band can pull a mark far out, and the centre too.", "Densities of states are of both spins, and are converged to about 5%, except beside narrow peaks and in dips. Those at the Fermi level are averaged over about 0.1 eV, so beside a steep edge they take in its tail.", "The empty d shell of Ca is projected on for the shares, and not for the counts.", "The d shell of Ca is wide enough to take in part of the neighbours' states, so its weight at the Fermi level can be too high."], "caution": "Some of these results are doubtful; see the notes after them.", "structure": {"cell": {"a": 4.298, "b": 5.041, "c": 8.968}, "sites": [["Ca", "1a", 0, 0, 0], ["Ca", "1g", 0, 0.5, 0.5], ["Pd", "1d", 0.5, 0, 0.5], ["Pd", "2q", 0, 0, 0.3207], ["Pd", "2r", 0, 0.5, 0.1641], ["Cu", "1f", 0.5, 0.5, 0], ["Cu", "4v", 0.5, 0.251, 0.2443]], "relaxed_in": "r²SCAN", "starting_structure": "a calculated one from the Alexandria database"}, "values": {"filled_shells": {"Pd 4d": {"electrons_per_atom": 9.6, "centre_eV": -2.68, "lower_mark_eV": -4.4, "upper_mark_eV": -1.0}, "Cu 3d": {"electrons_per_atom": 9.8, "centre_eV": -2.54, "lower_mark_eV": -3.9, "upper_mark_eV": -1.3}}, "states_at_the_fermi_level_per_eV_per_atom": 0.32, "mean_states_per_eV_per_atom_in_ranges_from_the_fermi_level": {"−1.5 to 0 eV": 1.13, "−0.3 to 0 eV": 0.34, "0 to 0.3 eV": 0.3, "0 to 1.5 eV": 0.3}, "shares_at_the_fermi_level_percent": {"Pd 4d": 29, "Cu 3d": 12, "Ca 3d": 9, "the rest": 50}, "states_at_the_fermi_level_per_eV_per_atom_of_its_element": {"Ca 3d": 0.17, "Pd 4d": 0.22, "Cu 3d": 0.091}}, "ground_state": {"method": "r²SCAN", "program": "our DFT code", "energy_above_hull_meV_per_atom": 16, "magnetic_order": "none"}, "notes_on_the_results": {"notes": ["Within 1.5 eV of the Fermi level the density of states, per eV and atom and averaged over about 0.1 eV, is highest (2.63) at the lower end of that range. Within 1.5 eV of the Fermi level it is lowest (0.25) at +0.60 eV.", "The rest of the states lies in shells that aren't named, such as most elements' outer s, or in no orbital, as between the atoms. At the Fermi level it is so large that the named shells are a poor description. Most metals' empty p shells aren't projected on, so their neighbours' counts and shares take in part of that weight."]}, "run_times": {"this_property": ["Our DFT code, r²SCAN single point with density of states, 2 runs (12 atoms, 224 k-points, 1,560-point k-mesh for the density of states): 35 to 43 s each on 16 vCPUs (AMD EPYC).", "Of these, the runs added for the analysis of the shells (methods run: r²SCAN) used 11 vCPU-minutes.", "Of these, the runs added for the analysis of the Fermi level (methods run: r²SCAN) used 9.3 vCPU-minutes.", "A calculation may also rest on runs that weren't added for it."]}}